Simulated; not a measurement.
{"formula": "Pr2Ta3O8Se2", "space_group": "Pnnm", "property": "electric field gradients and quadrupole couplings", "method": {"name": "r²SCAN", "program": "our DFT code", "known_error": "In our tests on 74 crystals, 83 quadrupole couplings of various elements lay typically 10% from the measured ones, and within 25% four times in five, though small ones can be far off."}, "notes": ["The gradients are for atoms at rest. Vzz is the tensor's principal value of largest size. A coupling is the size of eQVzz/h, for the isotope's tabulated quadrupole moment Q (Stone, IAEA, INDC(NDS)-0833, 2021). A site's number counts its element's sites in the structure's order.", "Spin–orbit coupling is left out, which can move the gradients at and beside Ta. In our tests it moved some heavy elements' by next to nothing, and Bi's in Bi₂Se₃ by over half.", "Any hyperfine field from the 4f moments of Pr is left out.", "The remaining notes are on the crystal's structure and ground state.", "Pr is calculated as trivalent, with its 4f electrons held in the core, so their moment and levels are left out. Its PAW file is pslibrary's, regenerated with an added f projector that was set by agreement with VASP.", "Pr's filled 4f level can really lie above the anions' bands, and narrow the gap greatly.", "The gap in r²SCAN is typically 20 to 30% too narrow, by our tests.", "The ground state's values with spin–orbit coupling are our DFT code's without it, plus the changes that VASP finds in r²SCAN, since our DFT code can't add it with our PAW files that hold 4f electrons in the core."], "caution": "Some of these results are doubtful; see the notes after them.", "structure": {"cell": {"a": 9.93, "b": 11.933, "c": 7.636}, "sites": [["Pr", "4g", 0.2087, 0.3426, 0], ["Pr", "4g", 0.2735, 0.8506, 0], ["Ta", "4e", 0, 0, 0.2861], ["Ta", "8h", 0.136, 0.5833, 0.2497], ["O", "4g", 0.1345, 0.5517, 0], ["O", "4g", 0.3502, 0.0496, 0], ["O", "8h", 0.0559, 0.3977, 0.2546], ["O", "8h", 0.1971, 0.9761, 0.265], ["O", "8h", 0.2124, 0.7233, 0.248], ["Se", "4g", 0.0232, 0.1386, 0], ["Se", "4g", 0.481, 0.6636, 0]], "relaxed_in": "r²SCAN", "starting_structure": "a calculated one from the Materials Project"}, "values": {"sites": {"Pr1": {"Vzz_1e21_V_per_m2": null}, "Pr2": {"Vzz_1e21_V_per_m2": null}, "Ta1": {"Vzz_1e21_V_per_m2": -24.0, "asymmetry": 0.06, "isotope": "181Ta", "quadrupole_coupling_size_MHz": 1841, "highest_NQR_line_MHz": 394}, "Ta2": {"Vzz_1e21_V_per_m2": 16.6, "asymmetry": 0.65, "isotope": "181Ta", "quadrupole_coupling_size_MHz": 1270, "highest_NQR_line_MHz": 260}, "O1": {"Vzz_1e21_V_per_m2": 2.9, "asymmetry": 0.91, "Vzz_axis": "along c (towards a neighbouring Ta)", "isotope": "17O", "quadrupole_coupling_size_MHz": 1.79, "highest_NQR_line_MHz": 0.482}, "O2": {"Vzz_1e21_V_per_m2": 3.01, "asymmetry": 0.75, "Vzz_axis": "along c", "isotope": "17O", "quadrupole_coupling_size_MHz": 1.86, "highest_NQR_line_MHz": 0.514}, "O3": {"Vzz_1e21_V_per_m2": 0.86, "asymmetry": 0.7, "Vzz_axis": "at 19° to its shortest bond (to Ta)", "isotope": "17O", "quadrupole_coupling_size_MHz": 0.531, "highest_NQR_line_MHz": 0.148}, "O4": {"Vzz_1e21_V_per_m2": 2.1, "asymmetry": 0.22, "Vzz_axis": "towards a neighbouring Ta", "isotope": "17O", "quadrupole_coupling_size_MHz": 1.3, "highest_NQR_line_MHz": 0.387}, "O5": {"Vzz_1e21_V_per_m2": 1.25, "asymmetry": 0.91, "Vzz_axis": "along c", "isotope": "17O", "quadrupole_coupling_size_MHz": 0.773, "highest_NQR_line_MHz": 0.207}, "Se1": {"Vzz_1e21_V_per_m2": -8.94, "asymmetry": 0.68}, "Se2": {"Vzz_1e21_V_per_m2": -3.96, "asymmetry": 0.61}}}, "ground_state": {"method": "r²SCAN", "program": "our DFT code", "energy_above_hull_meV_per_atom": 0, "magnetic_order_without_4f_moments": "none"}, "notes_on_the_results": {"notes": ["In 10²¹ V/m², Vzz comes out as −8.82 (asymmetry 0.94) at Pr1 and +7.2 (asymmetry 0.30) at Pr2. That isn't given as a value, since the 4f electrons are frozen as a round shell, which leaves out their own gradient.", "By Löwdin's projections, O1's p orbital along the axis of Vzz holds 1.59 electrons, and the two across it 1.69 each on average; O2's p orbital along the axis of Vzz holds 1.60 electrons, and the two across it 1.69 each on average; O4's p orbital along the axis of Vzz holds 1.63 electrons, and the two across it 1.68 each on average. These counts move charge from anions to cations, so they compare only between sites with like neighbours, and to about 0.03 electron. In our tests an imbalance of under 0.2 electron followed the gradient poorly.", "Where the asymmetry is near 1, Vzz's sign and axis say little."]}, "run_times": {"this_property": ["Our DFT code, r²SCAN single point with electric field gradients (60 atoms, 54 k-points): 54 s on 16 vCPUs (Intel Xeon).", "Our DFT code, r²SCAN single point (60 atoms, 54 k-points): 74 s on 16 vCPUs (Intel Xeon).", "Together these used 34 vCPU-minutes."]}}